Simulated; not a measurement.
{"material": "amorphous Ta₅₆Ti₂₉Ba₁₅ oxide", "family": "optical oxide films and glasses", "design": {"base": "Ta", "second": "Ba", "second_percent": 15, "third": "Ti", "third_percent": 29, "fourth": null, "fourth_percent": 0}, "nominal_atomic_percent": {"Ba": 4.79, "O": 68.05, "Ta": 17.89, "Ti": 9.27}, "method": "One cell of this glass, which learned potentials quenched from the melt and DFT then relaxed. One cell's values scatter about the glass's. Springs kept the hot anions from pairing. So fast a quench leaves more disorder than a real glass has, and the composition may really crystallise or unmix. VASP then calculated the cells in r²SCAN+rVV10 at one k-point, without spin. A cell counts as relaxed if no force is over 0.15 eV/Å. A learned potential proposes how the ions follow a strain or a field, and directions in which it slides are pinned. That can leave one cell's modulus a fifth too high. The moduli are Voigt's averages, an upper bound. Neighbours are counted within 1.32 times the cation's usual distance to its three nearest anions, and their means are over the cations. The mean bond length averages each kind of bond's median. The formation energy is from the elements' crystals and molecules, whose runs had their own cutoff and k-meshes, with no correction. The electrons' responses are plain r²SCAN's. The spectrum is of independent electrons on a finer mesh, with the empty bands raised by HSE06's shift. Tauc's line is fitted where α is 30,000 to 200,000 per cm, and no gap is given where it ends well below the cells' lowest transitions. The index is at 633 nm, from ε∞ in a finite field, with that spectrum's dispersion.", "check_against_measurements": {"summary": "Against measurements on dense films and bulk glasses of oxides and oxynitrides, this method's mean error, and its root-mean-square error in a change, were: density 1% low and 5% (45 cases); Young's modulus 18% low and 21% (29 cases); index 1% high and 3% (34 cases); dielectric constant κ 3% low and 37% (76 cases); Tauc gap 13% low and 23% (31 cases, and 1 with no value). Over amorphous materials of all sorts, they were 1% high and 2% for 50 bond lengths, and 1% high and 13% for 53 coordination numbers. No formation energy or thermal conductivity was compared.", "properties": {"density": {"bar": "met", "least_change_taken_as_resolved": "12%"}, "Young's modulus": {"bar": "missed, with an error in a change of 21% (23% among films), against a bar of 11% and 64% for predicting no change", "least_change_taken_as_resolved": "26%"}, "refractive index": {"bar": "missed, with an error in a change of 4.1% among films, against a bar of 3.5% and 19% for predicting no change", "least_change_taken_as_resolved": "7%"}, "dielectric constant κ": {"bar": "missed, with an error in a change of 37% (45% among films), against a bar of 15% and 90% for predicting no change", "least_change_taken_as_resolved": "57%"}, "Tauc gap": {"bar": "missed, with an error in a change of 23%, against a bar of 9% and 39% for predicting no change", "least_change_taken_as_resolved": "26%"}, "mean bond length": {"bar": "missed, with an error in a change of 2.7% among films, against a bar of 2% and 22% for predicting no change", "least_change_taken_as_resolved": "4%"}, "mean coordination number": {"bar": "missed, with an error in a change of 13% (15% among films), against a bar of 10% and 69% for predicting no change", "least_change_taken_as_resolved": "17%"}}}, "atoms_in_the_cell": {"Ba": 5, "O": 68, "Ta": 18, "Ti": 9}, "density_g_per_cm3": 6.471, "youngs_modulus_gpa": 78.777, "mean_coordination": 5.875, "mean_bond_length_angstrom": 2.143, "formation_energy_ev_per_atom": -3.173, "static_dielectric_constant": 21.397, "refractive_index": 2.096, "tauc_gap_ev": 4.352, "bulk_modulus_gpa": 65.482, "shear_modulus_gpa": 30.311, "electronic_dielectric_constant": 4.211, "hse06_gap_between_levels_at_gamma_ev": 4.392, "failures": [], "structure_from_the_learned_potential": {"cubic_cell_side_angstrom": 11.194, "positions_angstrom": {"Ba": [[4.25, 10.233, 8.376], [1.412, 4.766, 0.42], [10.922, 6.192, 7.48], [0.598, 10.451, 5.441], [1.446, 9.527, 0.512]], "O": [[2.738, 1.478, 6.938], [10.995, 2.064, 7.514], [0.02, 10.748, 8.12], [8.851, 0.981, 6.179], [0.117, 2.679, 2.141], [5.351, 7.044, 1.533], [2.159, 0.028, 9.611], [7.541, 9.879, 5.416], [9.123, 3.253, 3.826], [5.621, 0.459, 10.213], [1.7, 4.416, 6.562], [7.192, 3.609, 2.251], [7.312, 2.494, 10.259], [8.922, 0.547, 9.239], [2.787, 9.325, 2.699], [2.701, 2.652, 1.798], [7.105, 3.151, 7.69], [1.694, 2.776, 9.115], [10.887, 6.053, 10.058], [9.348, 4.149, 6.372], [4.508, 2.739, 8.72], [4.235, 0.476, 1.944], [3.608, 9.142, 5.156], [6.334, 0.61, 7.558], [5.094, 3.338, 0.552], [0.187, 1.838, 4.783], [9.72, 4.937, 1.23], [2.196, 3.482, 4.206], [0.823, 6.622, 5.25], [5.897, 5.594, 7.765], [4.771, 4.527, 2.718], [4.855, 5.783, 10.667], [11.036, 1.169, 10.774], [10.069, 9.062, 10.137], [3.85, 5.868, 4.865], [9.686, 8.901, 7.034], [8.522, 5.493, 8.615], [5.777, 8.407, 6.897], [4.398, 9.51, 0.253], [7.364, 9.761, 0.406], [6.644, 4.599, 5.236], [3.022, 4.958, 8.817], [8.495, 7.185, 11.039], [2.586, 7.231, 0.315], [1.443, 5.845, 2.962], [6.613, 1.002, 1.739], [9.827, 3.577, 10.009], [7.672, 9.301, 8.438], [8.994, 1.958, 1.04], [8.197, 8.444, 2.528], [10.101, 10.306, 1.076], [5.634, 9.595, 2.718], [7.345, 4.909, 11.123], [4.433, 7.918, 9.431], [4.778, 2.437, 3.92], [3.515, 7.028, 7.207], [5.016, 0.182, 5.376], [7.241, 5.991, 2.469], [4.213, 3.41, 6.134], [11.141, 8.764, 3.896], [7.05, 1.531, 4.453], [5.964, 7.434, 4.462], [1.001, 0.343, 2.395], [9.684, 6.121, 3.857], [10.664, 7.67, 1.535], [2.744, 0.66, 4.223], [8.076, 6.716, 6.36], [9.366, 0.658, 3.161]], "Ta": [[6.151, 1.951, 8.915], [8.782, 4.867, 2.812], [5.832, 10.731, 0.694], [9.146, 8.599, 0.881], [9.504, 10.022, 8.715], [3.975, 10.401, 3.413], [7.608, 4.833, 6.997], [10.055, 2.384, 5.971], [4.453, 6.152, 8.756], [5.941, 5.029, 1.076], [7.778, 8.519, 6.717], [7.891, 1.899, 2.819], [10.526, 0.832, 1.673], [0.77, 1.086, 9.128], [2.831, 3.334, 7.677], [4.513, 7.659, 5.717], [2.025, 5.296, 4.691], [9.189, 5.45, 10.434]], "Ti": [[7.034, 0.386, 5.828], [3.858, 1.572, 5.387], [11.17, 7.159, 3.375], [5.043, 4.218, 4.543], [4.436, 2.498, 2.002], [1.432, 2.1, 3.167], [4.238, 7.634, 0.117], [6.516, 7.828, 2.802], [9.053, 2.051, 10.394]]}}, "structure_relaxed_by_dft": {"cubic_cell_side_angstrom": 11.191, "positions_angstrom": {"Ba": [[4.29, 10.215, 8.41], [1.389, 4.744, 0.432], [10.885, 6.256, 7.459], [0.571, 10.472, 5.42], [1.477, 9.527, 0.542]], "O": [[2.731, 1.468, 6.921], [10.984, 2.052, 7.503], [11.188, 10.737, 8.103], [8.857, 0.953, 6.19], [0.139, 2.676, 2.111], [5.381, 7.052, 1.525], [2.153, 0.007, 9.59], [7.521, 9.875, 5.357], [9.118, 3.239, 3.842], [5.643, 0.468, 10.227], [1.684, 4.415, 6.538], [7.196, 3.62, 2.271], [7.298, 2.548, 10.265], [8.878, 0.581, 9.23], [2.79, 9.279, 2.725], [2.74, 2.607, 1.818], [7.121, 3.141, 7.692], [1.692, 2.758, 9.11], [10.887, 6.07, 10.048], [9.36, 4.157, 6.37], [4.501, 2.733, 8.706], [4.218, 0.426, 1.93], [3.614, 9.132, 5.165], [6.3, 0.623, 7.534], [5.096, 3.342, 0.559], [0.196, 1.863, 4.772], [9.732, 4.942, 1.24], [2.217, 3.499, 4.182], [0.838, 6.658, 5.242], [5.882, 5.579, 7.712], [4.788, 4.554, 2.725], [4.865, 5.761, 10.662], [11.039, 1.15, 10.785], [9.997, 9.083, 10.131], [3.869, 5.873, 4.863], [9.659, 8.904, 7.011], [8.508, 5.474, 8.632], [5.773, 8.392, 6.937], [4.395, 9.514, 0.224], [7.381, 9.784, 0.451], [6.664, 4.568, 5.225], [3.019, 4.948, 8.796], [8.482, 7.192, 11.033], [2.611, 7.215, 0.303], [1.427, 5.843, 2.959], [6.537, 1.068, 1.746], [9.845, 3.578, 10.036], [7.64, 9.356, 8.374], [8.976, 1.945, 1.047], [8.215, 8.453, 2.554], [10.133, 10.288, 1.093], [5.642, 9.595, 2.695], [7.367, 4.921, 11.167], [4.475, 7.903, 9.43], [4.781, 2.428, 3.916], [3.501, 7.042, 7.224], [5.02, 0.153, 5.329], [7.242, 5.995, 2.504], [4.198, 3.409, 6.12], [11.09, 8.78, 3.891], [7.041, 1.541, 4.466], [6.019, 7.476, 4.506], [0.988, 0.334, 2.448], [9.681, 6.119, 3.882], [10.668, 7.66, 1.536], [2.759, 0.657, 4.21], [8.088, 6.698, 6.372], [9.35, 0.649, 3.153]], "Ta": [[6.15, 1.948, 8.916], [8.785, 4.869, 2.823], [5.82, 10.728, 0.719], [9.154, 8.603, 0.88], [9.461, 10.044, 8.689], [3.982, 10.372, 3.433], [7.612, 4.827, 6.987], [10.044, 2.387, 5.957], [4.46, 6.137, 8.748], [5.932, 5.042, 1.087], [7.751, 8.516, 6.664], [7.881, 1.9, 2.824], [10.532, 0.834, 1.672], [0.76, 1.073, 9.124], [2.823, 3.331, 7.664], [4.518, 7.644, 5.729], [2.03, 5.31, 4.694], [9.187, 5.458, 10.44]], "Ti": [[7.042, 0.38, 5.823], [3.863, 1.553, 5.391], [11.156, 7.166, 3.387], [5.046, 4.208, 4.534], [4.482, 2.443, 1.995], [1.449, 2.099, 3.166], [4.26, 7.632, 0.109], [6.547, 7.833, 2.82], [9.02, 2.072, 10.398]]}}, "run_times": ["melt and quench on the learned potential PET-MAD-S 1.6 (with VASP's single points, to correct its pressure), 6 runs (100 to 103 atoms): 4,367 to 10,646 s each on 4 vCPUs (AMD EPYC, Intel Xeon).", "r²SCAN+rVV10 relaxation in VASP, 6 runs (100 to 103 atoms): 562 to 2,664 s each on 16 vCPUs (AMD EPYC, Intel Xeon).", "r²SCAN response to a field in VASP, 4 runs (100 to 101 atoms): 2,208 to 2,983 s each on 16 vCPUs (AMD EPYC).", "r²SCAN+rVV10 force constants in VASP, 4 runs (100 to 101 atoms): 510 to 1,164 s each on 16 vCPUs (AMD EPYC, Intel Xeon).", "r²SCAN+rVV10 elastic constants in VASP, 6 runs (100 to 103 atoms): 1,360 to 2,057 s each on 16 vCPUs (AMD EPYC, Intel Xeon).", "HSE06 levels in VASP, 4 runs (100 to 101 atoms): 368 to 752 s each on 16 vCPUs (AMD EPYC, Intel Xeon).", "r²SCAN optical spectrum in VASP, 4 runs (100 to 101 atoms): 876 to 1,280 s each on 16 vCPUs (AMD EPYC, Intel Xeon).", "r²SCAN response to a field in VASP (again, by damped steps, as the Born charges had missed their sum rule) (101 atoms): 2,784 s on 16 vCPUs (Intel Xeon)."]}